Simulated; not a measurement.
{"formula": "RbSc(SeO3)(SeO4)", "space_group": "R-3m", "property": "band gap under pressure", "method": {"name": "r²SCAN, from cells of slightly less and more volume with the shape and atoms relaxed, at 0 K", "program": "dft", "known_error": "In our tests of r²SCAN on nine mostly stiff crystals without moments, the gap's dE/d ln V was on average 1.0 eV from the measured one and its dE/dP 7 meV per GPa, though a soft crystal's error per GPa can be many times that."}, "notes": ["The remaining notes are on the crystal's structure and ground state.", "The gap in r²SCAN is typically 20 to 30% too narrow, by our tests."], "caution": "Some of these results are doubtful; see the notes after them.", "structure": {"cell": {"a": 5.587, "c": 40.783}, "sites": [["Rb", "3a", 0, 0, 0], ["Rb", "3b", 0, 0, 0.5], ["Sc", "6c", 0, 0, 0.0972], ["Se", "6c", 0, 0, 0.228], ["Se", "6c", 0, 0, 0.3833], ["O", "6c", 0, 0, 0.3438], ["O", "18h", 0.156, 0.844, 0.7912], ["O", "18h", 0.1597, 0.8403, 0.6024]], "relaxed_in": "r²SCAN", "starting_structure": "a guess, made by putting other elements into another crystal's structure, and relaxing or resizing it with learned potentials"}, "values": {"gap_slope_with_pressure_meV_per_GPa": 21.4, "gap_slope_with_log_volume_eV": -0.45, "least_direct_gap_slope_with_log_volume_eV": -0.7, "hydrostatic_bulk_modulus_GPa": 21.1}, "ground_state": {"method": "r²SCAN", "program": "dft", "energy_above_hull_meV_per_atom": 0, "band_gap_eV": 4.44, "magnetic_order": "none"}, "notes_on_the_results": {"notes": ["With 2% less and more volume (steps of 0.02 in ln V), and the shape and atoms relaxed, the pressure changes by +0.46 and −0.39 GPa, which is a bulk modulus of 21.1 GPa. Each 1% of volume changes a by 0.06% and c by 0.88%.", "The r²SCAN gap changes by +10 meV when squeezed and by −8 meV when stretched, so dE/d ln V is −0.45 eV and dE/dP is 21.4 meV per GPa.", "The least direct gap changes by +13 meV when squeezed and by −15 meV when stretched, so its dE/d ln V is −0.70 eV and its dE/dP is 32.9 meV per GPa.", "A slope of under 1 eV in the volume is within the method's error, so even its sign is unsure."]}, "run_times": {"this_property": ["r²SCAN relaxation in a fixed cell, 5 runs (22 atoms, 121 k-points): from 8 s (3 steps) to 26 s (7 steps) on 16 vCPUs (Intel Xeon), summing to 80 s.", "r²SCAN single point with band energies, 3 runs (22 atoms, 32 k-points, bands at 22 k-points): 28 s each on 4 vCPUs (Intel Xeon), summing to 84 s.", "Together these used 27 vCPU-minutes."]}}